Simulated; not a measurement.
{"formula": "Zr4Mo2Ga3C3", "space_group": "C2/c", "property": "orbital make-up of the electronic states", "method": {"name": "r²SCAN, with Löwdin's projections of the states", "program": "our DFT code", "known_error": "In our tests on 61 crystals, our DFT code and VASP agreed within 0.05 eV on a centre and 1 point on a share nine times in ten, but another choice of orbitals often changes a share by 10 to 60% of itself, and typically moves a centre by 0.1 eV, or by 0.3 for an early metal's d and 0.7 for a metal's p."}, "notes": ["Our DFT code projects the states on free atoms' orbitals, made orthogonal by Löwdin's method, and our own script averages over energy, so counts and shares are approximate.", "A shell's centre is the mean energy of the middle 80% of its filled states, over all its element's atoms, and its marks are the means around their 10% and 90% points. Its count includes its share of the bonds, so a formally empty shell has one too.", "Energies are from the Fermi level, and states are counted down to −17 eV. A shell may have gaps between its marks, so its centre is a mean and needn't be a level. Weight in a distant band can pull a mark far out, and the centre too.", "Densities of states are of both spins, and are converged to about 5%, except beside narrow peaks and in dips. Those at the Fermi level are averaged over about 0.1 eV, so beside a steep edge they take in its tail.", "The rest of the states lies in shells that aren't named, such as most elements' outer s, or in no orbital, as between the atoms. Most metals' empty p shells aren't projected on, so their neighbours' counts and shares take in part of that weight."], "structure": {"cell": {"a": 9.674, "b": 5.6, "c": 13.935, "beta": 103.47}, "sites": [["Zr", "8f", 0.1158, 0.0798, 0.0976], ["Zr", "8f", 0.2155, 0.0862, 0.4024], ["Mo", "8f", 0.0608, 0.4135, 0.9209], ["Ga", "4e", 0, 0.8589, 0.25], ["Ga", "8f", 0.1385, 0.4469, 0.2487], ["C", "4c", 0.25, 0.25, 0], ["C", "8f", 0.0818, 0.2544, 0.5001]], "relaxed_in": "r²SCAN", "starting_structure": "a calculated one from the Open Quantum Materials Database"}, "values": {"filled_shells": {"Zr 4d": {"electrons_per_atom": 2.9, "centre_eV": -3.04, "lower_mark_eV": null, "upper_mark_eV": -0.7}, "Mo 4d": {"electrons_per_atom": 5.1, "centre_eV": -3.19, "lower_mark_eV": null, "upper_mark_eV": -0.8}, "Ga 4s": {"electrons_per_atom": 1.1, "centre_eV": -6.57, "lower_mark_eV": -9.0, "upper_mark_eV": -3.2}, "Ga 4p": {"electrons_per_atom": 2.2, "centre_eV": -2.92, "lower_mark_eV": null, "upper_mark_eV": -1.1}, "C 2p": {"electrons_per_atom": 3.2, "centre_eV": -4.24, "lower_mark_eV": -5.5, "upper_mark_eV": -2.5}}, "states_at_the_fermi_level_per_eV_per_atom": 0.32, "mean_states_per_eV_per_atom_in_ranges_from_the_fermi_level": {"−1.5 to 0 eV": 0.36, "−0.3 to 0 eV": 0.27, "0 to 0.3 eV": 0.44, "0 to 1.5 eV": 0.5}, "shares_at_the_fermi_level_percent": {"Zr 4d": 47, "Mo 4d": 31, "Ga 4p": 12, "C 2p": 5, "Ga 4s": 1, "the rest": 4}, "states_at_the_fermi_level_per_eV_per_atom_of_its_element": {"Zr 4d": 0.44, "Mo 4d": 0.59, "Ga 4s": 0.014, "Ga 4p": 0.16, "C 2p": 0.066}}, "ground_state": {"method": "r²SCAN", "program": "our DFT code", "energy_above_hull_meV_per_atom": 26, "magnetic_order": "none"}, "notes_on_the_results": {"notes": ["Part of Zr 4d lies far down, among the s bands, which pull its lower mark down to −7.9 eV, so that isn't given as a value.", "Part of Mo 4d lies far down, among the s bands, which pull its lower mark down to −7.1 eV, so that isn't given as a value.", "Part of Ga 4p lies far down, among the s bands, which pull its lower mark down to −7.2 eV, so that isn't given as a value.", "Within 1.5 eV of the Fermi level the density of states, per eV and atom and averaged over about 0.1 eV, is highest (0.55) at +0.70 eV. Within 1.5 eV of the Fermi level it is lowest (0.20) at −0.35 eV."]}, "run_times": {"this_property": ["Our DFT code, r²SCAN single point with density of states (24 atoms, 8×8×8 k-mesh, 14×14×14 k-mesh for the density of states): 8.7 min on 16 vCPUs (Intel Xeon)."]}}